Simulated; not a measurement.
{"formula": "TaMnRuSn", "space_group": "F-43m", "property": "spin–orbit splittings at the band edges", "method": {"name": "r²SCAN with spin–orbit coupling", "program": "dft", "known_error": "In our tests on 11 semiconductors with no atom heavier than tellurium, r²SCAN's split-off energies were typically 5% under the measured ones (in Carrier and Wei, arXiv:cond-mat/0403409), while its gaps are usually too narrow, and its spin splittings have had only one test against measurement (Sakano et al., arXiv:1205.3005)."}, "notes": ["The bands, and so the gap, were made self-consistent with spin–orbit coupling, with no atom moved.", "The remaining notes are on the crystal's structure and ground state.", "In an intermetallic compound, boride, carbide or silicide of a transition metal, the gap in r²SCAN can be too wide as well as too narrow."], "caution": "Some of these results are doubtful; see the notes after them.", "structure": {"cell": {"a": 6.237}, "sites": [["Ta", "4a", 0, 0, 0], ["Mn", "4c", 0.25, 0.25, 0.25], ["Ru", "4d", 0.75, 0.75, 0.75], ["Sn", "4b", 0.5, 0.5, 0.5]], "relaxed_in": "r²SCAN", "starting_structure": "a calculated one from the Open Quantum Materials Database"}, "values": {"r²SCAN_gap_without_the_coupling_eV": 0.17, "r²SCAN_gap_with_the_coupling_eV": 0.1, "valence_top_at": "Γ", "conduction_bottom_at": "X", "valence_split_off_energy_eV": 0.083, "valence_spin_splitting_meV": 0, "valence_spin_splitting_coefficient_α_eV_Å": "under 0.05", "conduction_spin_splitting_meV": 0, "conduction_spin_splitting_coefficient_α_eV_Å": "under 0.05"}, "ground_state": {"method": "r²SCAN", "program": "dft", "energy_above_hull_meV_per_atom": 93, "magnetic_order": "none"}, "notes_on_the_results": {"notes": ["In so narrow a gap the coupling may have inverted the bands, which this calculation doesn't check.", "Without the coupling, the valence edge at Γ is a threefold level. With it, the edge there is twofold, counting spins, and a fourfold level lies 83 meV lower, which is the split-off energy. The coupling has the reverse of its sign in p orbitals, so papers often give this energy a minus sign.", "Without the coupling, the conduction edge isn't a threefold level that lies clear of the other bands, so it gets no split-off energy.", "Spins at the valence edge: the band's two branches lie within 1 meV of each other. Near Γ they have no splitting that is linear in k, or one with a coefficient under 0.05 eV Å.", "Spins at the conduction edge: the band's two branches lie within 1 meV of each other. Near X they have no splitting that is linear in k, or one with a coefficient under 0.05 eV Å. The fit gives about 0.009, which is too small to be resolved here."]}, "run_times": {"this_property": ["r²SCAN+SOC single point with band energies (4 atoms, 6×6×6 k-mesh, with a search for the band edges over many further k-points): 18 s on 4 vCPUs (AMD EPYC)."]}}